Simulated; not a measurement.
{"title": "Dissociative adsorption, on bare TiN(100): TiCl₄ dissociates at its bond to Cl", "sort": "dissociative adsorption", "process": "Steps of this sort occur in chemical vapour and atomic layer deposition. These molecules and this surface are one of many combinations that were calculated for comparison, and need not be a working process.", "equation": "TiCl₄ → TiCl₃* + Cl*", "notation": "A star marks what is bound to the surface.", "surface": "bare TiN(100)", "molecules": ["TiCl₄, titanium tetrachloride"], "series": [{"series": "on several surfaces: TiCl₄ dissociates at its bond to Cl", "what_changes": "the surface", "here": "bare TiN(100)"}, {"series": "on bare TiN(100): MCl₄ dissociates at its bond to Cl", "what_changes": "the central atom M", "here": "Ti"}, {"series": "on bare TiN(100): TiL₄ dissociates at its bond to L", "what_changes": "the ligand L", "here": "Cl"}, {"series": "on bare TiN(100): TiCl₄ loses one Cl after another, the first as it arrives from the gas", "what_changes": "the number of ligands already lost", "here": 0}], "method": {"slab": "The slab was cut from the bulk crystal, with 4 atomic layers. The lowest 2 are held at the bulk's places. The cell has r²SCAN+rVV10's own lattice constants. For this record DFT relaxed all but the 52 held atoms of the slab's 104 (Ti₅₂N₅₂), in a periodic cell of 10.77 by 10.77 Å at 90° (1.16 nm²) that is 22.5 Å high.", "dft": "Plane-wave PAW DFT in our DFT code, with a cutoff of 510 eV (around which the plane waves fade out), a 3×3 mesh of k-points centred on Γ, Gaussian smearing of 0.2 eV and a dipole correction. Each gas is one molecule in a box, at the same cutoff. Structures were converged on r²SCAN+rVV10's own forces, to 0.03 eV/Å unless a doubt says otherwise, by our optimiser, in which a learned potential only chooses the next point. Each energy is then a single point with a search for lower electronic states, magnetic ones included. The values in rev-vdW-DF2 and RPBE are such single points on r²SCAN+rVV10's structures, and not those methods' own minima or saddles. RPBE has no dispersion term, so can put a state that dispersion binds, as it does a large adsorbed molecule, far too high.", "search": "Paths were searched with the potential PET-MAD (PET-MAD-S 1.6, learned from r²SCAN without spin), with D3(BJ) added. From 8 choices of reacting atoms it relaxed 224 poses with the bonds half made, tried to climb from 32 of them to saddles, and drove the bonds from 20 other starts, and found 49 paths, repeats included. The choices were of these sorts: with the molecule's Ti brought to an N atom bonded to five Ti, and its Cl to a Ti atom bonded to five N; over one Ti atom; with the molecule's Ti brought to a Ti atom bonded to five N, and its Cl to a Ti atom bonded to five N; with only the ligand brought to a Ti atom bonded to five N. A second learned potential made 157 further searches for saddles and relaxed 200 poses of the adsorbed gas. The path that is given began as the second potential's proposal. 8 of the lowest paths were then tried in DFT. The record gives one that runs downhill from the gas if there is one, and otherwise the lowest, preferring those without side reactions. Each saddle has a negative curvature in DFT, and was followed down on both sides. A lower path, or another reaction altogether, may exist. Any barrier between the gas and the path's start wasn't searched for in DFT.", "zero_point_terms": "They are harmonic, from the vibrations of 15 atoms at and around the reacting bonds, with all the others held. Each is for r²SCAN+rVV10's own states, and needn't suit a method whose value is between others.", "warnings": "The optimiser's points go through the program's interface for dynamics, which can warn of a trajectory's energy whenever the search jumps to an unrelated structure. A real change of electronic state at a given structure shows against its single point, and is then listed as a doubt."}, "known_errors": ["This sort of step missed our check against measurements. Against 10 barriers from the gas to the dissociation of H₂, CH₄ and NH₃ on elemental metals, derived from experiments, r²SCAN+rVV10 was off by 0.34 eV on average (55% of their mean size), and too low in 9. Of 24 differences over 0.3 eV between those cases, r²SCAN+rVV10 had the right sign in 24, and was off by 0.26 eV (35%) on average. Most of the references are for a rigid face, where ours relaxes. That of H₂ on Ru is on the way in from the gas, where ours is a later saddle. No precursor was checked.", "In 97 random steps of this kind, searched with one potential, a second search with twice the tries found a path more than 0.1 eV lower, or one with no barrier, in 16, where barriers averaged 0.9 eV. Three slower ones hadn't ended, and neither search can find a mechanism that wasn't among its routes.", "On our structures, mostly of non-metals, VASP's single points repeated 133 of r²SCAN+rVV10's barriers to 0.008 eV on average (1% of their mean size), and 159 reaction energies to 0.012 eV (1%). A finer k-mesh moved such values by under 0.01 eV on average (under 1%), and by 0.17 eV at most.", "Reactions weren't tested so.", "Energies are electronic ones, extrapolated to no smearing, with no zero-point, thermal or entropy terms and no spin–orbit coupling. They hold for this slab and coverage, and the slab's size wasn't varied for this case."], "doubts": ["Some of these results are doubtful; see the notes after them."], "reacting_bonds": {"site_and_mechanism": "with the molecule's Ti brought to a Ti atom bonded to five N, and its Cl to a Ti atom bonded to five N", "bonds_to_break": ["Ti105–Cl106"], "pairs_that_the_search_drew_together": ["Ti105–Ti82", "Cl106–Ti86"]}, "outcome": "One saddle was found on the path.", "values": [{"quantity": "barrier", "definition": "The energy of the saddle less that of the path's start.", "eV": {"r²SCAN+rVV10": 1.26, "rev-vdW-DF2": 1.22, "RPBE": 1.14}, "agreement": "The slab's 2 methods with dispersion span 0.04 eV, or 3% of r²SCAN+rVV10's value.", "zero_point_term_to_add_eV": {"r²SCAN+rVV10": -0.03}}, {"quantity": "saddle's energy from the gas", "definition": "The energy of the saddle less that of the reactants apart. It's negative where the saddle lies below the gas's level.", "eV": {"r²SCAN+rVV10": -3.13, "rev-vdW-DF2": -2.62, "RPBE": -0.94}, "agreement": "The slab's 2 methods with dispersion agree on the sign, and span 0.51 eV, or 16% of r²SCAN+rVV10's value. RPBE, without dispersion, has the same sign as r²SCAN+rVV10.", "zero_point_term_to_add_eV": {"r²SCAN+rVV10": 0.03}}, {"quantity": "reverse barrier", "definition": "The energy of the saddle less that of the path's end.", "eV": {"r²SCAN+rVV10": 0.2, "rev-vdW-DF2": 0.16, "RPBE": 0.25}, "agreement": "The slab's 2 methods with dispersion span 0.04 eV, or 20% of r²SCAN+rVV10's value.", "zero_point_term_to_add_eV": {"r²SCAN+rVV10": -0.01}}, {"quantity": "adsorption energy", "definition": "The energy of the path's start less that of the reactants apart. It's negative where the gas binds, before it reacts. Only places near the reacting sites were searched.", "eV": {"r²SCAN+rVV10": -4.39, "rev-vdW-DF2": -3.84, "RPBE": -2.08}, "agreement": "The slab's 2 methods with dispersion agree on the sign, and span 0.55 eV, or 13% of r²SCAN+rVV10's value. RPBE, without dispersion, has the same sign as r²SCAN+rVV10.", "zero_point_term_to_add_eV": {"r²SCAN+rVV10": 0.06}}, {"quantity": "reaction energy", "definition": "The energy of the path's end less that of the reactants apart. It's negative where the step releases energy. The product is the minimum in which this path ends, and may not be the lowest.", "eV": {"r²SCAN+rVV10": -3.33, "rev-vdW-DF2": -2.78, "RPBE": -1.19}, "agreement": "The slab's 2 methods with dispersion agree on the sign, and span 0.55 eV, or 17% of r²SCAN+rVV10's value. RPBE, without dispersion, has the same sign as r²SCAN+rVV10.", "zero_point_term_to_add_eV": {"r²SCAN+rVV10": 0.04}}], "rate_constants": {"about": "log₁₀ of rates in s⁻¹ over one saddle at one site, by harmonic transition-state theory. Each takes its method's energies, and r²SCAN+rVV10's quantum vibrations of the atoms that the zero-point terms cover, with those under 50 cm⁻¹ raised to that. The spread is that of the methods with dispersion. It isn't the whole error, since tunnelling, other paths, anharmonic motion and the other atoms' entropy are left out. None is given where a barrier is too low for the theory, or from a molecule that the method binds by under 3kT. They haven't been checked against measurements, and aren't rates of growth or etching.", "tables": [{"of": "From the path's start over the saddle. The molecule can desorb instead, so this doesn't rank gases by how readily they react.", "rates": [{"celsius": 100, "log10_per_second": {"r²SCAN+rVV10": -3.5, "rev-vdW-DF2": -3.0, "RPBE": -1.8}, "spread_in_decades": 0.5}, {"celsius": 200, "log10_per_second": {"r²SCAN+rVV10": 0.1, "rev-vdW-DF2": 0.5, "RPBE": 1.4}, "spread_in_decades": 0.4}, {"celsius": 300, "log10_per_second": {"r²SCAN+rVV10": 2.5, "rev-vdW-DF2": 2.8, "RPBE": 3.5}, "spread_in_decades": 0.3}, {"celsius": 400, "log10_per_second": {"r²SCAN+rVV10": 4.1, "rev-vdW-DF2": 4.4, "RPBE": 5.0}, "spread_in_decades": 0.3}]}, {"of": "Backwards from the path's end over the saddle.", "rates": [{"celsius": 100, "log10_per_second": {"r²SCAN+rVV10": 9.5, "rev-vdW-DF2": 10.0, "RPBE": 8.9}, "spread_in_decades": 0.5}, {"celsius": 200, "log10_per_second": {"r²SCAN+rVV10": 10.0, "rev-vdW-DF2": 10.5, "RPBE": 9.6}, "spread_in_decades": 0.5}, {"celsius": 300, "log10_per_second": {"r²SCAN+rVV10": 10.4, "rev-vdW-DF2": 10.8, "RPBE": 10.0}, "spread_in_decades": 0.4}, {"celsius": 400, "log10_per_second": {"r²SCAN+rVV10": 10.7, "rev-vdW-DF2": 11.0, "RPBE": 10.3}, "spread_in_decades": 0.3}]}]}, "notes": ["A separate search over sites and conformers found no product of this equation alone that lies more than 0.05 eV below this path's."], "states": {"about": "All of these are r²SCAN+rVV10's, unless a key names another method. An atom's number is its place in the cell, and a bonded neighbour is any atom within about 1.3 times the sum of the covalent radii, which at a saddle can be a mere contact. Energies count from the surface before the step, with any arriving gas far away. An imaginary wavenumber is from DFT's curvature along a direction that the optimiser's model gave, so its size is a lower limit. Atoms' moments are Hirshfeld's. Where a molecule has no bound empty level, its LUMO is a state of its box. A d band's centre is taken from 10 eV below the Fermi level to 5 eV above. The dipole is the whole cell's, and is positive where its positive end is on top.", "in_order": [{"state": "the surface before the step", "is": "a minimum", "bonded_neighbours_Å": {"Ti82": "N69 2.00, N104 2.12, N95 2.12, N103 2.12, N94 2.12", "Ti86": "N73 2.00, N93 2.12, N94 2.12, N95 2.12, N99 2.12"}, "bader_charges_e": {"Ti82": 1.84, "Ti86": 1.84}, "work_function_eV": 2.79, "d_band_centres_from_the_fermi_level_eV": {"Ti82": 0.6, "Ti86": 0.6}, "dipole_e_Å": -0.14}, {"state": "the arriving gas", "is": "a molecule of TiCl₄", "lengths_Å": {"Ti105–Cl106": 2.17}, "bonded_neighbours_Å": {"Ti105": "Cl109 2.17, Cl107 2.17, Cl108 2.17, Cl106 2.17", "Cl106": "Ti105 2.17"}, "bader_charges_e": {"Ti105": 2.03, "Cl106": -0.51}, "homo_lumo_gap_eV": {"r²SCAN+rVV10": 4.07}}, {"state": "the path's start", "is": "a minimum", "energy_eV": -4.39, "lengths_Å": {"Ti105–Cl106": 2.38, "Ti105–Ti82": 3.0, "Cl106–Ti86": 3.89}, "bonded_neighbours_Å": {"Ti82": "N95 2.08, N69 2.12, N94 2.13, N104 2.14, N103 2.19, Cl106 2.50", "Ti86": "N73 1.99, N99 2.07, N94 2.10, N93 2.11, N95 2.13", "Ti105": "N103 1.95, Cl107 2.38, Cl106 2.38, Cl109 2.38, Cl108 2.38", "Cl106": "Ti105 2.38, Ti82 2.50"}, "bader_charges_e": {"Ti82": 1.85, "Ti86": 1.87, "Ti105": 1.79, "Cl106": -0.69, "sum over the atoms from the gas": -0.97}, "work_function_eV": 4.0, "dipole_e_Å": -0.95, "other_bonds_since_the_reactants": "Ti81–Cl109, Ti82–Cl106, Ti90–Cl107, Ti91–Cl108 and N103–Ti105 formed"}, {"state": "the saddle", "is": "a saddle", "energy_eV": -3.13, "lengths_Å": {"Ti105–Cl106": 3.87, "Ti105–Ti82": 3.24, "Cl106–Ti86": 2.55}, "imaginary_wavenumber_per_cm": 73, "bonded_neighbours_Å": {"Ti82": "N95 2.03, N69 2.06, N94 2.12, N104 2.15, N103 2.24, Cl106 2.89", "Ti86": "N99 2.07, N93 2.12, N73 2.12, N94 2.14, N95 2.16, Cl106 2.55", "Ti105": "N103 1.95, Cl107 2.31, Cl109 2.32, Cl108 2.32", "Cl106": "Ti86 2.55, Ti82 2.89"}, "bader_charges_e": {"Ti82": 1.81, "Ti86": 1.92, "Ti105": 1.68, "Cl106": -0.72, "sum over the atoms from the gas": -1.09}, "moments_muB": {"cell": 0.65, "Ti82": 0.14, "Ti86": -0.01, "Ti105": 0.58, "Cl106": 0.0}, "work_function_eV": 4.18, "dipole_e_Å": -1.06, "other_bonds_since_the_reactants": "Ti81–Cl109, Ti90–Cl107, Ti91–Cl108 and N103–Ti105 formed"}, {"state": "the path's end", "is": "a minimum", "energy_eV": -3.33, "lengths_Å": {"Ti105–Cl106": 5.02, "Ti105–Ti82": 3.35, "Cl106–Ti86": 2.33}, "bonded_neighbours_Å": {"Ti82": "N69 1.99, N95 2.02, N94 2.11, N104 2.13, N103 2.22", "Ti86": "N99 2.06, N93 2.11, N94 2.13, N95 2.16, N73 2.22, Cl106 2.33", "Ti105": "N103 1.96, Cl107 2.29, Cl109 2.31, Cl108 2.31", "Cl106": "Ti86 2.33"}, "bader_charges_e": {"Ti82": 1.81, "Ti86": 1.97, "Ti105": 1.66, "Cl106": -0.68, "sum over the atoms from the gas": -1.05}, "moments_muB": {"cell": 0.62, "Ti82": 0.09, "Ti86": -0.01, "Ti105": 0.58, "Cl106": 0.0}, "work_function_eV": 4.21, "dipole_e_Å": -1.08, "other_bonds_since_the_reactants": "Ti81–Cl109, Ti90–Cl107, Ti91–Cl108 and N103–Ti105 formed"}]}, "structures": {"about": "Positions in Å of the reacting groups and the atoms that hold them, with the vacuum along +z. The slab is periodic in its plane, so two bonded atoms may be printed a cell apart. The minima and saddles are r²SCAN+rVV10's.", "the path's start": "N69 9.93 4.14 10.27; N73 12.42 2.48 10.24; Ti81 8.30 1.59 12.38; Ti82 10.01 4.15 12.38; Ti86 12.44 2.47 12.23; Ti90 5.73 3.30 12.38; Ti91 7.45 5.87 12.38; N93 12.84 0.41 12.38; N94 10.38 2.05 12.33; N95 12.05 4.56 12.34; N99 14.47 2.89 12.34; N103 7.87 3.73 12.49; N104 9.55 6.24 12.33; Ti105 7.87 3.73 14.44; Cl106 10.17 4.19 14.87; Cl107 5.57 3.27 14.88; Cl108 7.41 6.03 14.88; Cl109 8.33 1.43 14.88", "the saddle": "N69 9.94 4.13 10.27; N73 12.43 2.49 10.27; Ti81 8.29 1.58 12.36; Ti82 10.08 4.13 12.32; Ti86 12.42 2.49 12.39; Ti90 5.73 3.31 12.39; Ti91 7.48 5.86 12.37; N93 12.83 0.41 12.40; N94 10.34 2.03 12.25; N95 12.05 4.61 12.26; N99 14.45 2.90 12.34; N103 7.89 3.72 12.48; N104 9.57 6.22 12.35; Ti105 7.65 3.62 14.41; Cl106 11.49 3.19 14.66; Cl107 5.43 3.25 14.89; Cl108 7.72 5.88 14.96; Cl109 8.40 1.48 14.90", "the path's end": "N69 9.93 4.14 10.25; N73 12.43 2.48 10.26; Ti81 8.30 1.59 12.35; Ti82 10.05 4.15 12.24; Ti86 12.45 2.46 12.48; Ti90 5.73 3.30 12.39; Ti91 7.47 5.87 12.35; N93 12.84 0.40 12.34; N94 10.36 2.07 12.30; N95 12.02 4.58 12.34; N99 14.45 2.89 12.29; N103 7.88 3.73 12.47; N104 9.56 6.22 12.35; Ti105 7.53 3.65 14.39; Cl106 12.39 2.47 14.80; Cl107 5.34 3.23 14.90; Cl108 7.70 5.89 14.95; Cl109 8.52 1.63 14.93"}, "notes_on_the_results": {"doubts": ["The single point of the saddle has a force of 0.18 eV/Å, where the run that made its structure had 0.02. That run had no spin, and the single point has moments.", "The single point of the path's end has a force of 0.28 eV/Å, where the run that made its structure had 0.02. That run had no spin, and the single point has moments."]}, "run_times": ["search for the step's paths with the learned potential PET-MAD and D3(BJ) (109 atoms): 3,211 s on 16 vCPUs (AMD EPYC).", "first guesses at the step's saddles with the learned potential PET-MAD and D3(BJ) (109 atoms): 252 s on 16 vCPUs (Intel Xeon).", "searches for saddles and their ends with a learned potential, and not DFT, 3 runs (109 atoms): 25 to 212 s each on one shared H100.", "turning groups about their bonds, with no energies: 2 s on 4 vCPUs (AMD EPYC).", "relaxations with a learned potential, and not DFT, 2 runs (109 atoms): 37 to 43 s each on one shared H100.", "checks of the proposed structures with the learned potential PET-MAD and D3(BJ), 2 runs (109 atoms): 18 to 138 s each on 8 vCPUs (AMD EPYC).", "r²SCAN+rVV10 relaxation in our DFT code, with the learned potential PET-MAD choosing the steps, 7 runs (104 to 109 atoms): 134 to 268 s each on 16 vCPUs (AMD EPYC, Intel Xeon).", "r²SCAN+rVV10 single point in our DFT code, with a search for lower electronic states, 10 runs (104 to 109 atoms): 756 to 1,482 s each on 16 vCPUs (AMD EPYC, Intel Xeon).", "r²SCAN+rVV10 relaxation of a molecule in our DFT code, with the learned potential PET-MAD choosing the steps (5 atoms): 15 s on 8 vCPUs (AMD EPYC).", "r²SCAN+rVV10 single point of a molecule in our DFT code, with a search for lower electronic states (5 atoms): 28 s on 8 vCPUs (AMD EPYC).", "r²SCAN+rVV10 search for saddles and their ends in our DFT code, with the learned potential PET-MAD choosing the steps (109 atoms): 5,968 s on 16 vCPUs (AMD EPYC).", "search for the lowest product with the learned potential PET-MAD and D3(BJ) (109 atoms): 375 s on 16 vCPUs (AMD EPYC).", "r²SCAN+rVV10 relaxation in our DFT code, with the learned potential PET-MAD choosing the steps (109 atoms): 1,143 s on 32 vCPUs (AMD EPYC).", "r²SCAN+rVV10 single point in our DFT code, with a search for lower electronic states (109 atoms): 525 s on 32 vCPUs (AMD EPYC 9755).", "rev-vdW-DF2 single point of a molecule in our DFT code, with a search for lower electronic states (5 atoms): 15 s on 8 vCPUs (AMD EPYC).", "RPBE single point of a molecule in our DFT code, with a search for lower electronic states (5 atoms): 8 s on 8 vCPUs (AMD EPYC).", "rev-vdW-DF2 single point in our DFT code, with a search for lower electronic states (104 atoms): 488 s on 16 vCPUs (AMD EPYC).", "RPBE single point in our DFT code, with a search for lower electronic states (104 atoms): 362 s on 16 vCPUs (AMD EPYC).", "rev-vdW-DF2 single points on 3 structures in our DFT code, with a search for lower electronic states (109 atoms): 751 s on 32 vCPUs (AMD EPYC).", "RPBE single points on 3 structures in our DFT code, with a search for lower electronic states (109 atoms): 1,361 s on 32 vCPUs (AMD EPYC).", "r²SCAN+rVV10 force constants by finite differences in our DFT code, 4 runs (104 to 109 atoms): 3,536 to 4,526 s each on 16 vCPUs (Intel Xeon, Intel Xeon 6975P-C).", "r²SCAN+rVV10 force constants by finite differences in our DFT code (5 atoms): 82 s on 8 vCPUs (AMD EPYC)."]}